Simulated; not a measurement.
{"formula": "La", "space_group": "P6_3/mmc", "property": "electron–phonon coupling and superconductivity", "method": {"name": "An attempt at harmonic phonons and their coupling to the electrons by linear response in r²SCAN, without spin–orbit coupling", "program": "dft", "known_error": "In our tests, several metals that have been made had an imaginary phonon in PBEsol, and of the 48 that didn't, three had one in r²SCAN."}, "notes": ["The remaining notes are on the crystal's structure and ground state.", "A crystal with this formula and space group has been made, but this one began from another, predicted structure, and needn't have the same arrangement of atoms."], "values": {"electron_phonon_coupling_lambda": null, "superconducting_temperature_K": null}, "structure": {"cell": {"a": 3.819, "c": 6.009}, "sites": [["La", "2c", "1/3", "2/3", 0.25]], "relaxed_in": "r²SCAN", "starting_structure": "a calculated one from the Open Quantum Materials Database"}, "ground_state": {"method": "r²SCAN", "program": "dft", "energy_above_hull_meV_per_atom": 28, "magnetic_order": "none"}, "notes_on_the_results": {"notes": ["No value is given. In r²SCAN it has an imaginary harmonic phonon, of 3.7i meV at q = (0.25, 0.25, 0.5) in the reciprocal axes of the cell that is given. The crystal may distort, or be held by its atoms' own motion, or the functional may be wrong. A mode this small can also come from too few k-points. Over the two modes of that frequency, La has 100% of the atoms' mean square displacement. That displacement is 57% in the plane of a and b and 43% along c. Of the mean square motion between La and its nearest neighbours (La), 20% is along the bonds and the rest across them.", "The remaining notes are on the crystal's structure and ground state.", "Another structure of this formula, a measured one (COD 9008525) in space group P6_3/mmc too but with its atoms arranged differently, lies 28 meV per atom below the crystal."]}, "run_times": {"this_property": ["r²SCAN single point (2 atoms, 144 k-points): 3 s on 4 vCPUs (Intel Xeon).", "r²SCAN relaxation, 2 runs (2 atoms, 4 steps): 8 s (1,521 k-points) and 9 s (3,179 k-points) on 4 vCPUs.", "r²SCAN DFPT electron–phonon coupling with its ground state, Boltzmann resistivity and Eliashberg equations, stopped early after an imaginary phonon (2 atoms, 864 k-points, 32-point q-mesh): 37 s on 16 vCPUs (Intel Xeon).", "Together these used 11 vCPU-minutes."]}}